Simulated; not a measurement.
{"formula": "V2FePt2", "space_group": "C2/m", "property": "electric field gradients and quadrupole couplings", "method": {"name": "r²SCAN", "program": "dft", "known_error": "These runs use the DFT code's usual PAW data, as the ground state did."}, "notes": ["The gradients are for atoms at rest. Vzz is the tensor's principal value of largest size. A coupling is the size of eQVzz/h, for the isotope's tabulated quadrupole moment Q (Stone, IAEA, INDC(NDS)-0833, 2021).", "Spin–orbit coupling is left out, which can move the gradients at and beside Pt. In our tests it moved some heavy elements' by next to nothing, and Bi's in Bi₂Se₃ by over half.", "We haven't compared a gradient at Pt with measurement, so the known error doesn't cover it.", "The gradients are those of the magnetic state, whose order, uneven filling of the orbitals or slight distortion can give a site a gradient or an asymmetry that the structure's symmetry forbids. Where it makes a site's atoms differ, the largest is given. An NQR line leaves out the hyperfine field of that order, which would split it.", "The remaining notes are on the crystal's structure and ground state.", "r²SCAN puts the magnetic metals Cr, Fe and Co too low in energy beside many of their compounds, so one that has been made can seem unstable, most of all where that element is among its competing phases.", "r²SCAN can give a metal moments that are too large, or that the real one lacks, and can choose the wrong order."], "caution": "Some of these results are doubtful; see the notes after them.", "values": {"sites": {"V": {"Vzz_1e21_V_per_m2": 0.75, "asymmetry": 0.62, "isotope": "51V", "quadrupole_coupling_size_MHz": 0.944, "highest_NQR_line_MHz": 0.194}, "Fe": {"Vzz_1e21_V_per_m2": 2.25, "asymmetry": 0.6}, "Pt": {"Vzz_1e21_V_per_m2": 2.91, "asymmetry": 0.82, "Vzz_axis": "at 72° to its shortest bond (to V)"}}}, "structure": {"cell": {"a": 8.454, "b": 3.831, "c": 5.964, "beta": 133.24}, "sites": [["V", "4i", 0.413, 0, 0.2122], ["Fe", "2a", 0, 0, 0], ["Pt", "4i", 0.2081, 0, 0.622]], "relaxed_in": "r²SCAN", "starting_structure": "a calculated one from the Alexandria database"}, "ground_state": {"method": "r²SCAN", "program": "dft", "energy_above_hull_meV_per_atom": 129, "magnetic_order": "ferrimagnetic"}, "notes_on_the_results": {"notes": ["By Löwdin's projections in the DFT code, Pt's d orbitals hold 8.93 electrons, and dxy + dx²−y² − (dxz + dyz)/2 − dz² is −0.01, with z along the axis of Vzz. These counts move charge from anions to cations, so they compare only between sites with like neighbours, and to about 0.03 electron. A positive imbalance makes Vzz more positive, but uneven p orbitals, which aren't counted, often outweigh it.", "The gradient at Pt is what is left of large parts that cancel.", "At V and Fe, a coarser mesh of k-points may change the gradient by up to a quarter, or by 0.04 × 10²¹ V/m² where it is small.", "Where the asymmetry is near 1, Vzz's sign and axis say little."]}, "run_times": {"this_property": ["r²SCAN single point with electric field gradients (5 atoms, 5,808 k-points, spin-polarised): 3.1 min on 16 vCPUs (Intel Xeon).", "r²SCAN single point with electric field gradients on a coarser k-mesh as a check (5 atoms, 2,808 k-points, spin-polarised): 54 s on 16 vCPUs (Intel Xeon).", "r²SCAN single point (5 atoms, 1,536 k-points, spin-polarised): 90 s on 16 vCPUs (Intel Xeon).", "Together these used 88 vCPU-minutes."]}}